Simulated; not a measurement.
{"formula": "LiTaO3", "space_group": "R3c", "property": "refractive index and optical absorption", "method": {"name": "r²SCAN by independent particles, moved to HSE06's gap, without excitons, local fields, phonons or spin–orbit coupling", "program": "dft", "known_error": "In our tests on 54 crystals with direct gaps over 1.2 eV, it missed the refractive index measured below the gap by 3% on average, while Abbe numbers were about a quarter too high, and absorption near the edge was often only half the measured."}, "notes": ["The onsets share the error of HSE06's gap. In our tests on 35 oxides of early transition metals to which it gave over 4 eV, HSE06's gap was always wider than the measured one, mostly an edge of absorption, by 1.0 eV on average.", "The remaining notes are on the crystal's structure and ground state.", "In a wide-gap oxide of Ti, V, Nb, Ta, Mo or W, the gap in r²SCAN is typically 0 to 15% below the measured edge of absorption, by our tests.", "With spin–orbit coupling a gap in r²SCAN is usually too narrow, so it needn't be nearer the real one than the gap without."], "caution": "Some of these results are doubtful; see the notes after them.", "values": {"refractive_index_at_long_wavelengths": 2.08, "electronic_permittivity": 4.32, "refractive_index_at_589_nm": 2.13, "refractive_index_at_589_nm_by_polarisation": {"across c": 2.14, "along c": 2.11}, "birefringence_at_long_wavelengths": 0.025, "birefringence_at_589_nm": 0.026, "abbe_number": 32, "onset_of_direct_absorption_at_1_per_μm_eV": 5.47, "onset_above_band_gap_eV": 0.05, "onset_of_direct_absorption_at_10_per_μm_eV": 5.77, "direct_absorption_at_589_nm_per_μm": 0, "efficiency_of_an_ideal_solar_cell_0.5_μm_thick_by_direct_absorption_percent": 0.0}, "measured": ["The measured refractive index is 2.111, for light of 2,000 nm polarised along c, by minimum deviation in a prism, on a single crystal (Bond, Journal of Applied Physics, 1965).", "The measured refractive index is 2.107, for light of 2,000 nm polarised in the basal plane, by minimum deviation in a prism, on a single crystal (Bond, Journal of Applied Physics, 1965).", "An index that is measured with visible or near-infrared light lies above its long-wavelength limit, and the more so the nearer the light is to the gap.", "Measured: electronic permittivity 4.527 (single crystal, along c, 300 K, polarized infrared reflectivity).", "Measured: electronic permittivity 4.5 (single crystal, in the basal plane, 300 K, infrared reflectivity fit).", "Measured: refractive index 2.18 (single crystal, at 633 nm, listed as n0).", "Measured: refractive index 2.1366 (at 1058 nm, in the basal plane).", "Measured: refractive index 2.1878 (single crystal, at 600 nm, along c, 298 K).", "Measured: refractive index 2.18.", "Measured: refractive index 2.176 (at 600 nm, in the basal plane).", "Measured: refractive index 2.18 (at 550 nm, along c, 300 K).", "Measured: refractive index 2.176 (single crystal, n0).", "Measured: refractive index 2.176 (at 630 nm, in the basal plane, 298 K).", "Measured: refractive index 2.18 (point group 3m, along c, 303 K).", "Measured: size of the birefringence 0.002 (stoichiometric, negative sign).", "Measured: size of the birefringence 0.002 (at 632.8 nm)."], "structure": {"cell": {"a": 5.137, "c": 13.801}, "sites": [["Li", "6a", 0, 0, 0], ["Ta", "6a", 0, 0, 0.2169], ["O", "18b", 0.0472, 0.3437, 0.2857]], "relaxed_in": "r²SCAN", "starting_structure": "a measured one from the Crystallography Open Database"}, "ground_state": {"method": "r²SCAN", "program": "dft", "energy_above_hull_meV_per_atom": 0, "magnetic_order": "none"}, "notes_on_the_results": {"notes": ["Every transition is moved up by 1.07 eV, which makes the least direct gap 5.45 eV, as in HSE06. The band gap in HSE06 is 5.43 eV, and without phonons nothing is absorbed between the two.", "The transition across r²SCAN's least direct gap, at Γ, is weak: its Kane energy 2|p|²/m is 0.45 eV, as a mean over polarisations (0.67 across c and 0.00 along c). Several states lie at each end, and the Kane energy is summed over those at one end. The first transition at that point whose mean Kane energy is 1 eV or more lies 0.34 eV higher.", "Some polarisation reaches 1 per μm at 5.46 eV, and at 5.58 eV all of them do, a spread of 0.12 eV. By axis, it is first reached at 5.46 eV across c and 5.58 eV along c.", "Up to 12 eV, the mean ε₂, smoothed, has peaks of 8.0 at 6.5 eV, 7.6 at 7.2 eV and 4.9 at 11.0 eV.", "Spin–orbit coupling, which is left out, narrows the least direct gap by 0.12 eV, and may move the onsets by as much.", "The remaining notes are on the crystal's structure and ground state.", "Learned potentials relaxed some other structures of this formula and put them higher, and DFT didn't calculate them, so one may still be lower."]}, "run_times": {"this_property": ["HSE06 single point with band energies (10 atoms, 4×4×4 k-mesh, bands at 3 k-points): 14 s on 16 vCPUs (AMD EPYC).", "r²SCAN single point with independent-particle optics, 2 runs (10 atoms, 196 k-points): 20 s (1 k-point for the optics, 27 empty bands) and 2.6 min (36 empty bands) on 4 vCPUs (Intel Xeon).", "Together these used 15 vCPU-minutes."]}}